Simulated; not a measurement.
{"formula": "Cu4Ge3SiO12", "space_group": "Pmm2", "property": "electric field gradients and quadrupole couplings", "method": {"name": "r²SCAN+U+rVV10 (U = 3 eV on Cu)", "program": "dft", "known_error": "In our tests on 74 crystals, none a known magnet or with a U, 83 quadrupole couplings lay typically 10% from the measured ones, but small ones can be far off, and in four salts with nearly degenerate d orbitals Fe's Mössbauer splittings were mostly 1.6 to 3 times too large."}, "notes": ["The gradients are for atoms at rest. Vzz is the tensor's principal value of largest size. A coupling is the size of eQVzz/h, for the isotope's tabulated quadrupole moment Q (Stone, IAEA, INDC(NDS)-0833, 2021). A site's number counts its element's sites in the structure's order.", "The gradients are those of the magnetic state, whose order, uneven filling of the orbitals or slight distortion can give a site a gradient or an asymmetry that the structure's symmetry forbids. Where it makes a site's atoms differ, the largest is given. An NQR line leaves out the hyperfine field of that order, which would split it.", "The remaining notes are on the crystal's structure and ground state.", "In our tests on ten oxides and oxychlorides of divalent Cu, the gap in r²SCAN with a U missed measured ones by 0.4 eV on average, and was from 1.0 too narrow to 0.4 too wide.", "r²SCAN+U+rVV10 can choose the wrong magnetic order, or give one to a crystal that really has none."], "caution": "Some of these results are doubtful; see the notes after them.", "values": {"sites": {"Cu1": {"Vzz_1e21_V_per_m2": -13.6, "asymmetry": 0.12, "Vzz_axis": "at 87° to its shortest bond (to O)", "isotope": "63Cu", "quadrupole_coupling_size_MHz": 72.2, "highest_NQR_line_MHz": 36.2}, "Cu2": {"Vzz_1e21_V_per_m2": -13.1, "asymmetry": 0.13, "Vzz_axis": "at 87° to its shortest bond (to O)", "isotope": "63Cu", "quadrupole_coupling_size_MHz": 69.9, "highest_NQR_line_MHz": 35.0}, "Ge1": {"Vzz_1e21_V_per_m2": -3.72, "asymmetry": 0.16, "isotope": "73Ge", "quadrupole_coupling_size_MHz": 17.6, "highest_NQR_line_MHz": 2.93}, "Ge2": {"Vzz_1e21_V_per_m2": -3.88, "asymmetry": 0.2, "isotope": "73Ge", "quadrupole_coupling_size_MHz": 18.4, "highest_NQR_line_MHz": 3.05}, "Si": {"Vzz_1e21_V_per_m2": -2.32, "asymmetry": 0.91}, "O1": {"Vzz_1e21_V_per_m2": -10.9, "asymmetry": 0.81, "isotope": "17O", "quadrupole_coupling_size_MHz": 6.74, "highest_NQR_line_MHz": 1.84}, "O2": {"Vzz_1e21_V_per_m2": 9.89, "asymmetry": 0.64, "isotope": "17O", "quadrupole_coupling_size_MHz": 6.12, "highest_NQR_line_MHz": 1.72}, "O3": {"Vzz_1e21_V_per_m2": -10.8, "asymmetry": 0.81, "isotope": "17O", "quadrupole_coupling_size_MHz": 6.7, "highest_NQR_line_MHz": 1.83}, "O4": {"Vzz_1e21_V_per_m2": -9.62, "asymmetry": 0.85, "isotope": "17O", "quadrupole_coupling_size_MHz": 5.96, "highest_NQR_line_MHz": 1.61}, "O5": {"Vzz_1e21_V_per_m2": -9.59, "asymmetry": 0.85, "isotope": "17O", "quadrupole_coupling_size_MHz": 5.93, "highest_NQR_line_MHz": 1.61}, "O6": {"Vzz_1e21_V_per_m2": -9.62, "asymmetry": 0.86, "isotope": "17O", "quadrupole_coupling_size_MHz": 5.96, "highest_NQR_line_MHz": 1.61}, "O7": {"Vzz_1e21_V_per_m2": -7.05, "asymmetry": 0.43, "isotope": "17O", "quadrupole_coupling_size_MHz": 4.36, "highest_NQR_line_MHz": 1.26}}}, "structure": {"cell": {"a": 2.917, "b": 16.552, "c": 4.78}, "sites": [["Cu", "2g", 0, 0.1253, 0], ["Cu", "2g", 0, 0.3766, 0.0042], ["Ge", "1c", 0.5, 0, 0.4374], ["Ge", "2h", 0.5, 0.2513, 0.5655], ["Si", "1d", 0.5, 0.5, 0.4165], ["O", "1a", 0, 0, 0.6494], ["O", "1b", 0, 0.5, 0.5904], ["O", "2g", 0, 0.2519, 0.3532], ["O", "2h", 0.5, 0.0856, 0.2254], ["O", "2h", 0.5, 0.1651, 0.7745], ["O", "2h", 0.5, 0.3362, 0.7798], ["O", "2h", 0.5, 0.4194, 0.2236]], "relaxed_in": "r²SCAN+U+rVV10 (U = 3 eV on Cu)", "starting_structure": "a calculated one from the Materials Project"}, "ground_state": {"method": "r²SCAN+U+rVV10", "program": "dft", "energy_above_hull_meV_per_atom": 46, "magnetic_order": "antiferromagnetic"}, "notes_on_the_results": {"notes": ["By Löwdin's projections, Cu1's d orbitals hold 9.24 electrons, and dxy + dx²−y² − (dxz + dyz)/2 − dz² is −0.67, with z along the axis of Vzz; Cu2's d orbitals hold 9.24 electrons, and dxy + dx²−y² − (dxz + dyz)/2 − dz² is −0.68, with z along the axis of Vzz. These counts move charge from anions to cations, so they compare only between sites with like neighbours, and to about 0.03 electron. A positive imbalance makes Vzz more positive, but uneven p orbitals, which aren't counted, often outweigh it.", "Where the asymmetry is near 1, Vzz's sign and axis say little.", "The remaining notes are on the crystal's structure and ground state.", "The electrons with a U may settle in several states, and this is the lowest that a search found in this cell."]}, "run_times": {"this_property": ["r²SCAN+U+rVV10 single point with electric field gradients (40 atoms, 100 k-points, spin-polarised): 68 s on 16 vCPUs (AMD EPYC).", "r²SCAN+U+rVV10 single point (40 atoms, 100 k-points, spin-polarised): 2.3 min on 16 vCPUs (AMD EPYC).", "Together these used 55 vCPU-minutes."]}}